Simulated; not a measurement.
{"formula": "BaB2O4", "space_group": "R3c", "property": "surface energy and band edges", "of": {"face": "(1 1 -2 0)", "termination": "O, with O at 0.10 Å and 2 Ba at 0.45 Å beneath it as cut"}, "method": {"name": "r²SCAN on a slab, with HSE06 for the band edges that are marked so", "program": "dft", "known_error": "In our tests on ten faces, ionisation energies were on average 0.4 eV off in HSE06 and 0.8 in r²SCAN, and up to 1.1 and 1.7 too low (MgO), and seven faces' affinities 0.3 and 0.4 eV off on average, and up to 0.9 and 1.2; the surface energy is untested."}, "notes": ["The band edges are the crystal's own, and leave out the face's states in the gap.", "The cut breaks 17.4 Ba–O (2.63 to 3.05 Å) bonds per nm², for the two new faces together.", "The slab is bare and stoichiometric. A learned potential (PET-OMat) chose its cut and starting positions, from which r²SCAN relaxed it, with its middle held. A reconstruction may have been missed.", "The remaining notes are on the crystal's structure and ground state.", "A real form can lie above another if it is made at high pressure or temperature. DFT can also misrank two forms, as r²SCAN puts rutile above anatase, and hcp Co above bcc.", "The gap in r²SCAN is typically 20 to 30% too narrow, by our tests."], "caution": "Some of these results are doubtful; see the notes after them.", "structure": {"cell": {"a": 12.57, "c": 12.701}, "sites": [["Ba", "18b", 0.0032, 0.3601, 0], ["B", "18b", 0.1232, 0.0221, 0.1382], ["B", "18b", 0.1296, 0.0426, 0.8761], ["O", "18b", 0.0218, 0.1186, 0.6357], ["O", "18b", 0.0413, 0.1241, 0.3782], ["O", "18b", 0.1417, 0.4288, 0.8116], ["O", "18b", 0.1696, 0.4177, 0.5374]], "relaxed_in": "r²SCAN", "starting_structure": "a measured one from the Crystallography Open Database", "slab": {"atoms": 126, "thickness_A": 18.9, "surface_cell": {"a": 8.4, "b": 11.15, "gamma": 100.3}}}, "values": {"surface_energy_J_per_m2": 0.72, "ionisation_energy_eV": 5.75, "electron_affinity_eV": 0.29, "ionisation_energy_hse06_eV": 6.58, "electron_affinity_hse06_eV": -0.03, "gap_at_face_eV": 4.64, "filled_surface_states_above_valence_top_eV": 0.4, "empty_surface_states_below_conduction_bottom_eV": 0.42, "tensile_surface_stress_averaged_over_directions_N_per_m": 0.6, "outer_atoms_move_out_from_slab_middle_A": {"O": -0.04}}, "ground_state": {"method": "r²SCAN", "program": "dft", "energy_above_hull_meV_per_atom": 8, "magnetic_order": "none"}, "notes_on_the_results": {"notes": ["Relaxing moves O atoms by up to 1.0 Å, so the values are of a face that has rearranged, and may no longer end as it was cut.", "The lowest of the face's empty states lies only 0.71 eV under the vacuum level, and so may reach well outside the face.", "Another cut of this face, which the learned potential puts about as low or lower, wasn't calculated to the end or failed a check.", "The remaining notes are on the crystal's structure and ground state.", "The crystal lies 8 meV per atom above another structure of this formula, one from our own calculations in space group P2_1/c."]}, "run_times": {"this_property": ["The learned potential PET-OMat, first guess at the structure, which DFT may not use (42 atoms): 14 s on 4 vCPUs (AMD EPYC).", "The learned potential PET-OMat, screening and relaxations of candidate slabs, 7 runs: from 16 s (at most 128 atoms) to 14 min (at most 200 atoms, 4 faces) on 16 vCPUs, summing to 50 min.", "r²SCAN single point, 14 runs: from 20 s (84 atoms, 4 k-points, cell with vacuum) to 13 min (252 atoms, 20 k-points, cell with vacuum) on 16 vCPUs (AMD EPYC), summing to 50 min.", "r²SCAN single point (42 atoms, 42 k-points): 85 s on 4 vCPUs (AMD EPYC).", "r²SCAN single point, 4 runs (42 atoms): from 26 s (24 k-points) to 46 s (32 k-points) on 4 vCPUs, summing to 2.5 min.", "r²SCAN relaxation in a fixed cell, 3 runs (4 k-points, cell with vacuum): from 48 s (84 atoms, 8 steps) to 77 s (126 atoms, 7 steps) on 16 vCPUs (AMD EPYC), summing to 3.4 min.", "r²SCAN single point with band energies (126 atoms, 6 k-points, bands at 17 k-points, cell with vacuum): 2.7 min on 16 vCPUs (AMD EPYC).", "r²SCAN single point with band energies (42 atoms, 3×3×3 k-mesh, bands at 1 k-point): 27 s on 4 vCPUs (AMD EPYC).", "HSE06 single point with band energies (42 atoms, 3×3×3 k-mesh, bands at 1 k-point): 74 s on 16 vCPUs (AMD EPYC).", "HSE06 single point (84 atoms, 4 k-points, cell with vacuum): 2.4 min on 16 vCPUs (AMD EPYC).", "Together these used 30 vCPU-hours.", "These runs were for 8 cuts of its faces together."]}}